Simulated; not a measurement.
{"formula": "Cs3Mo2Br9", "space_group": "P6_3/mmc", "property": "refractive index and optical absorption", "method": {"name": "r²SCAN+U+rVV10 by independent particles, moved to HSE06's gap, without excitons, local fields, phonons or spin–orbit coupling", "program": "dft", "known_error": "We have no test on magnets, and in our tests on 54 other crystals with direct gaps over 1.2 eV, it missed the refractive index measured below the gap by 3% on average."}, "notes": ["In a magnet one shift for all transitions is crude, and those within an ion's own shell, which colour many such crystals, are missing. Its magnetic order, with its orbitals, has less symmetry than the given structure, and so adds to any difference between polarisations. Domains, or warmth, would average that part out.", "The onsets share the error of HSE06's gap. In our one test on a magnet of a 4d or 5d metal HSE06's gap was about 2 eV wider than the measured one, and in 44 magnetic insulators of 3d metals it missed by 0.7 eV on average.", "The remaining notes are on the crystal's structure and ground state.", "r²SCAN+U+rVV10 can choose the wrong magnetic order, or give one to a crystal that really has none."], "caution": "Some of these results are doubtful; see the notes after them.", "structure": {"cell": {"a": 7.562, "c": 18.949}, "sites": [["Cs", "2b", 0, 0, 0.25], ["Cs", "4f", "1/3", "2/3", 0.0732], ["Mo", "4f", "1/3", "2/3", 0.6621], ["Br", "6h", 0.5046, 0.0092, 0.25], ["Br", "12k", 0.17, 0.34, 0.5878]], "relaxed_in": "r²SCAN+U+rVV10 (U = 2.7 eV on Mo)", "starting_structure": "a measured one from the Crystallography Open Database"}, "values": {"refractive_index_at_long_wavelengths": 1.95, "electronic_permittivity": 3.8, "refractive_index_at_589_nm": 2.02, "refractive_index_at_589_nm_by_polarisation": {"across c": 2.01, "along c": 2.03}, "birefringence_at_long_wavelengths": 0.019, "birefringence_at_589_nm": 0.024, "abbe_number": 19, "onset_of_direct_absorption_at_1_per_μm_eV": 3.55, "onset_above_band_gap_eV": 0.24, "onset_of_direct_absorption_at_10_per_μm_eV": 4.21, "direct_absorption_at_589_nm_per_μm": 0, "efficiency_of_an_ideal_solar_cell_0.5_μm_thick_by_direct_absorption_percent": 1.1}, "ground_state": {"method": "r²SCAN+U+rVV10", "program": "dft", "energy_above_hull_meV_per_atom": 0, "magnetic_order": "antiferromagnetic"}, "notes_on_the_results": {"notes": ["Every transition is moved up by 0.25 eV, which makes the least direct gap 3.30 eV, as in HSE06. That is also its band gap.", "The transition across r²SCAN+U+rVV10's least direct gap is forbidden or nearly so: its Kane energy 2|p|²/m is under 0.01 eV. The first transition at that point whose mean Kane energy is 1 eV or more lies 1.08 eV higher.", "Some polarisation reaches 1 per μm at 3.51 eV, and at 3.59 eV all of them do, a spread of 0.08 eV. By axis, it is first reached at 3.57 eV across c and 3.53 eV along c.", "Up to 10 eV, the mean ε₂, smoothed by 0.1 eV, has peaks of 2.5 at 4.5 eV, 4.3 at 5.4 eV, 3.1 at 6.7 eV and 3.5 at 8.5 eV.", "The order of its spins splits polarisations that the given structure makes alike, so the spread of the onsets is unsure, and the birefringence may owe something to that order.", "The remaining notes are on the crystal's structure and ground state.", "A U works against bonds between atoms of Mo or W, and favours moments in their place. In this crystal, atoms of Mo or W have moments, and their polyhedra share edges or faces. Not all such neighbours really bond. But if these do, their moments, their couplings and the gap may be false, and a form with shorter bonds may be more stable.", "The gap in r²SCAN+U+rVV10 may be too narrow, but a U on Mo or W can also open a gap in a crystal that is really a metal."]}, "run_times": {"this_property": ["HSE06 single point with band energies (56 atoms, 4 k-points, bands at 3 k-points, spin-polarised): 3.4 min on 32 vCPUs (Intel Xeon).", "PBEsol+U single point (56 atoms, 2 k-points, spin-polarised): 21 s on 4 vCPUs (AMD EPYC 9R45).", "HSE06 single point (56 atoms, 4 k-points, spin-polarised): 17 min on 32 vCPUs (AMD EPYC).", "r²SCAN+U+rVV10 single point with independent-particle optics (56 atoms, 30 k-points, 360 empty bands, k·p interpolation between the k-points, spin-polarised): 81 min on 32 vCPUs (AMD EPYC).", "r²SCAN+U+rVV10 single point with independent-particle optics (56 atoms, 30 k-points, 1 k-point for the optics, 169 empty bands, spin-polarised): 3.7 min on 16 vCPUs (AMD EPYC).", "Together these used 55 vCPU-hours."]}}